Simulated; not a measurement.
{"formula": "GdRh2Si2", "space_group": "I4/mmm", "property": "the elastic constants, and the bulk, shear and Young's moduli, in HSE06", "method": {"name": "small strains in HSE06, starting from the crystal as relaxed in HSE06", "program": "dft", "run_in": "HSE06", "in_general": "The crystal is relaxed in HSE06, with D3 dispersion if its ground state is in HSE06+D3 or has layers, chains or molecules, and strained slightly along each independent direction, in its magnetic order. Each cell's atoms are relaxed on a coarse k-mesh, and r²SCAN's change of stress on a fine one corrects for that, except in magnetic, correlated or nearly gapless insulators. The moduli are Hill's means at 0 K. The DFT code relaxes the crystal and each strained cell's atoms, and gives the stresses. Our own scripts combine them and fit the constants.", "caveats": ["Those differ slightly, which adds to the error of any difference between the runs, and can by itself fail a check."]}, "values": {"bulk_modulus_in_HSE06_in_GPa": 165, "shear_modulus_in_HSE06_in_GPa": 109, "Young's_modulus_in_HSE06_in_GPa": 267}, "structure": {"cell": {"a": 4.038, "c": 9.999}, "sites": [["Gd", "2a", 0, 0, 0], ["Rh", "4d", 0, 0.5, 0.25], ["Si", "4e", 0, 0, 0.3755]], "relaxed_in": "HSE06", "starting_structure": "a calculated one from the Materials Project"}, "notes_on_the_results": {"notes": ["The DFT code strained the relaxed crystal in HSE06. Its largest moment is 7.14 μB. Its stresses are corrected for a coarse k-mesh by runs of r²SCAN. r²SCAN has next to no gap there, so a second coarse mesh checks that correction.", "Elastic constants in GPa (atoms relaxed under strains of about 2%, x along a and y in the plane of a and b): C₁₁ = 298, C₁₂ = 120, C₁₃ = 95.1, C₃₃ = 272, C₄₄ = 110, C₆₆ = 147.", "A polycrystal, by Hill's mean: bulk modulus 165 GPa, shear modulus 109 GPa, Young's modulus 267 GPa, Poisson's ratio 0.23.", "With 147 k-points on the coarse mesh in place of 64, the bulk and shear moduli are 165 and 108 GPa, and single strains' stiffnesses move by up to 2%.", "Held at HSE06's lattice and not its own, and with its atoms relaxed, r²SCAN gives a bulk modulus of 168 GPa and a shear modulus of 102 GPa."], "on_the_method": {"caveats": ["The DFT code strained the relaxed crystal in HSE06. Its largest moment is 7.14 μB. Its stresses are corrected for a coarse k-mesh by runs of r²SCAN.", "With 147 k-points on the coarse mesh in place of 64, the bulk and shear moduli are 165 and 108 GPa, and single strains' stiffnesses move by up to 2%."]}}, "run_times": {"this_calculation": ["r²SCAN relaxation in a fixed cell for the elastic constants, 5 runs (10 atoms, 1,176 k-points, spin-polarised): from 2.1 min (3 steps) to 8.1 min (5 steps) on 16 vCPUs, summing to 18 min.", "HSE06 relaxation in a fixed cell for the elastic constants, 5 runs (10 atoms, 64 k-points, spin-polarised): from 3.9 min to 15 min (both of those: 4 steps) on 16 vCPUs, summing to 37 min.", "r²SCAN single point for the elastic constants, 9 runs (10 atoms, spin-polarised): from 10 s (64 k-points) to 20 s (147 k-points) on 4 vCPUs, summing to 2.5 min.", "r²SCAN single point for the elastic constants, 5 runs (10 atoms, 1,176 k-points, spin-polarised): 58 s to 2.1 min each on 16 vCPUs, summing to 6.7 min.", "HSE06 single point for the elastic constants, 4 runs (10 atoms, 147 k-points, spin-polarised): 4.0 to 6.6 min each on 16 vCPUs (Intel Xeon), summing to 22 min.", "Together these used 23 vCPU-hours."]}}